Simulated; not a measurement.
{"subject": "Diffusion of one Os adatom on bare ZrN(100)", "series": ["Adatoms on bare ZrN(100), in which the adatom changes", "Os adatoms on bare faces of compounds and semiconductors, in which the substrate changes"], "substrate": "The cell has Zr₃₆N₃₆ and one adatom, in 9.71 × 9.71 Å at 90°, and is 22.4 Å high. The slab was cut from the bulk crystal, with 4 atomic layers. The lowest 2 are held at the bulk's places. Its lattice constants are r²SCAN+rVV10's. The clean slab was relaxed in each semilocal method, also from one random shake, which found nothing lower by over 0.02 eV.", "method": {"r²SCAN+rVV10": "Plane-wave PAW in the DFT code, with a cutoff of 570 eV (the middle of a smooth one), 3 × 3 k-points centred on Γ, Gaussian smearing of 0.15 eV extrapolated to zero, and a dipole correction. Spin is collinear, with a free moment. Each site and saddle is converged to 0.03 eV/Å on DFT's own forces, and each saddle's DFT curvature along its path is negative or nearly zero, unless a doubt says otherwise. Forces had an SCF tolerance of 1e-6 eV an atom, which is looser than the default. Each energy had the default, and the program's search for lower electronic states.", "rev-vdW-DF2": "Converged in the same way in the same cell, with a cutoff of 510 eV. Its points began at r²SCAN+rVV10's, and it had no search of its own for other sites or paths.", "RPBE": "Converged in the same way in the same cell, with a cutoff of 510 eV. Its points began at r²SCAN+rVV10's, and it had no search of its own for other sites or paths.", "search": "The learned potential PET-MAD-S v1.6.0 and then PET-OMat-S v1.0.0, corrected to this case's 16 r²SCAN+rVV10 points, proposed the structures. From 6 unlike places it found 1 site and traced 1 path between sites. Exchange with the surface's atoms isn't covered. Every energy here is DFT's, but which sites a saddle joins, and the stability of each point in other directions, rest on that corrected potential.", "left_out": "The energies have no zero-point or thermal part, and no spin–orbit coupling. The cell is neutral, and the surface has no defects but those named."}, "known_errors": ["Against 87 measured barriers on flat faces, mostly of metals, r²SCAN+rVV10's median error is 26% (0.08 eV), more often too high than too low, which misses our mark of 20%. Between cases that share an adatom or a substrate and differ by over 0.1 eV, it has the right order in 169 of 186 pairs, with a mean error of 47% of the mean difference. The measurements have errors too, and those of different laboratories sometimes differ severalfold. Only 9 of them aren't on metals (Ge(001), Si(001), TiO2(110), graphene), and there the median error is 31% (0.09 eV), or 26% in PBEsol.", "Against 26 measured adsorption energies of metal atoms, nearly all on metals, r²SCAN+rVV10's median error is 26% (0.53 eV; always guessing the measured median gives 15%), and it binds too strongly in 21. That misses our mark of 10%.", "A harder search from other starts, begun on another potential, was made for 19 random cases of this sort (4 slower ones, on the less symmetric faces above all, had not ended, and may do worse). It changed 1 of 18 barriers by over 0.03 eV (+0.12 eV), and 3 more had a value in only one of the searches. Rearranged structures are only met by chance, and it met one over 0.1 eV below the usual search's lowest in 4 of those cases. In one its lowest site was 0.1 eV (3%) lower.", "Thicker or wider slabs of this sort weren't tried with an adatom."], "meanings": "An adsorption energy is from the clean slab and the free atom, and is negative where the atom binds. A barrier for hopping is the highest saddle on the lowest route that was found from the adatom's lowest site to a copy of it, less that site's energy. A structure counts as rearranged, and not as a site, if an atom of the slab has left its place, or if the adatom lies over 2 Å below where it would touch the slab from above (by covalent radii).", "doubts": ["Some of these results are doubtful; see the notes after them."], "energies_eV": {"barrier for hopping, in the easiest direction": {"r²SCAN+rVV10": 1.299, "rev-vdW-DF2": 1.534, "RPBE": 1.309}, "adsorption energy": {"r²SCAN+rVV10": -5.34, "rev-vdW-DF2": -5.598, "RPBE": -4.582}}, "agreement_between_methods": ["The barrier for hopping spans 0.235 eV among these 3 methods, or 17% of their mean size.", "The adsorption energy spans 1.016 eV among these 3 methods, or 20% of their mean size.", "They agree on the sign of each energy that more than one of them gives."], "rates_per_second": {"about": "At 25, 100, 250 and 400 °C, for crossing one copy of that saddle from the site that its barrier counts from, by transition-state theory with no tunnelling or recrossing. Every method takes r²SCAN+rVV10's prefactors, which treat the adatom alone, on a held slab, as a quantum harmonic oscillator. The prefactors haven't been checked against measurements, and an error of 0.1 eV in a barrier changes a rate 49-fold at 25 °C and 5.6-fold at 400 °C.", "hopping, in the easiest direction": {"prefactor": "1.7e12, 1.7e12, 1.7e12, 1.7e12 (from vibrations of 1.7, 1.7 and 5.1 THz at the site, and 2.5 and 3.3 THz across the saddle)", "r²SCAN+rVV10": "1.9e-10, 5.0e-6, 5.3e-1, 3.2e2", "rev-vdW-DF2": "2.1e-14, 3.3e-9, 2.9e-3, 5.7e0", "RPBE": "1.3e-10, 3.6e-6, 4.2e-1, 2.7e2", "fastest_over_slowest": "9.4e3, 1.5e3, 1.8e2, 57"}}, "routes_in_r²SCAN+rVV10": {"barrier for hopping, in the easiest direction": "Routes of this height span the whole plane. On the corrected potential one of them has 1 move, of 3.2 Å, and advances by (0.0, 3.2) Å."}, "sites_and_saddles_in_r²SCAN+rVV10": {"lowest site": {"nearest_neighbours_A": "1 N at 1.97, 1 Zr at 2.81, 2 Zr at 2.82, 1 Zr at 2.83", "height_over_the_clean_slab's_outermost_atom_A": 1.67, "most_displaced_atom_of_the_slab": "N, by 0.30 Å", "adatom's_Bader_charge_e": -1.01, "adatom's_Hirshfeld_moment_muB": 0.99, "cell's_moment_muB": 0.84, "change_in_the_work_function_eV": 0.99, "atoms_around_the_adatom_A": "Os 0.00 0.00 0.00; N -0.01 -0.01 -1.97; Zr 1.60 1.60 -1.68; Zr 1.60 -1.61 -1.68; Zr -1.61 1.60 -1.68; Zr -1.61 -1.61 -1.68; N 3.26 0.00 -1.74; N 0.00 3.26 -1.74; N 0.00 -3.27 -1.73; N -3.27 0.00 -1.73; Zr 0.00 0.00 -4.04"}, "saddle of the hop": {"energy_over_the_lowest_site_eV": 1.299, "nearest_neighbours_A": "1 Zr at 2.55, 1 Zr at 2.56", "height_over_the_clean_slab's_outermost_atom_A": 2.0, "most_displaced_atom_of_the_slab": "Zr, by 0.17 Å", "adatom's_Bader_charge_e": -0.77, "adatom's_Hirshfeld_moment_muB": 1.99, "cell's_moment_muB": 1.96, "change_in_the_work_function_eV": 0.88, "adatom's_rough_share_of_the_motion_along_the_path": 0.9, "atoms_around_the_adatom_A": "Os 0.00 0.00 0.00; Zr -0.01 -1.62 -1.97; Zr -0.01 1.63 -1.97; N 1.70 0.01 -2.10; N -1.71 0.01 -2.10; N 1.61 -3.24 -2.03; N -1.62 -3.24 -2.03; N 1.61 3.25 -2.03; N -1.62 3.25 -2.03"}}, "clean_surface": {"work_function_eV": {"r²SCAN+rVV10": 2.27, "rev-vdW-DF2": 2.72, "RPBE": 2.16}, "top_layer's_d_band_centre_from_the_Fermi_level_eV": {"r²SCAN+rVV10": {"Zr": 1.39}}}, "free_atom": {"moment_muB": {"r²SCAN+rVV10": 4.0, "rev-vdW-DF2": 4.0, "RPBE": 4.0}}, "notes_on_the_results": {"doubts": ["For the lowest site, saddle of the hop and clean slab, the program warned in r²SCAN+rVV10 that some electron density remains in the middle of the vacuum.", "For the lowest site, saddle of the hop and clean slab, the program warned in rev-vdW-DF2 that some electron density remains in the middle of the vacuum.", "For the lowest site, saddle of the hop and clean slab, the program warned in RPBE that some electron density remains in the middle of the vacuum."]}, "run_times": ["r²SCAN+rVV10 relaxation of a clean slab (72 atoms): 314 s on 16 vCPUs (AMD EPYC).", "search for sites and paths on the learned potential PET-MAD-S v1.6.0 (73 atoms): 53 s on 8 vCPUs (Intel Xeon).", "r²SCAN+rVV10 single points that steer the search in the DFT code, 4 runs (73 atoms): 14 to 23 s each on one H100.", "search for sites and paths on the learned potential PET-OMat-S v1.0.0, corrected to the DFT points so far, 3 runs (73 atoms): 49 to 140 s each on 8 vCPUs (AMD EPYC, Intel Xeon).", "r²SCAN+rVV10 points that settle a minimum, and its search for lower states, in the DFT code (73 atoms): 46 s on one H100.", "r²SCAN+rVV10 points that settle a saddle, and its search for lower states, in the DFT code (73 atoms): 86 s on one H100.", "r²SCAN+rVV10 single point of a clean slab, with the search for lower states, in the DFT code (72 atoms): 579 s on 16 vCPUs (AMD EPYC).", "r²SCAN+rVV10 states of a free atom in the DFT code (1 atoms): 363 s on 8 vCPUs (AMD EPYC).", "r²SCAN+rVV10 single points for the adatom's vibrations in the DFT code, 2 runs (73 atoms): 40 s each on one H100.", "rev-vdW-DF2 relaxation of a clean slab, 2 runs (72 atoms): 18 to 188 s each on 16 vCPUs (AMD EPYC).", "rev-vdW-DF2 single point of a clean slab, with the search for lower states, in the DFT code (72 atoms): 168 s on 16 vCPUs (AMD EPYC).", "rev-vdW-DF2 states of a free atom in the DFT code (1 atoms): 53 s on 8 vCPUs (AMD EPYC).", "rev-vdW-DF2 points that settle a minimum, and its search for lower states, in the DFT code (73 atoms): 41 s on one H100.", "rev-vdW-DF2 points that settle a saddle, and its search for lower states, in the DFT code (73 atoms): 46 s on one H100.", "RPBE relaxation of a clean slab, 2 runs (72 atoms): 15 to 161 s each on 16 vCPUs (AMD EPYC).", "RPBE single point of a clean slab, with the search for lower states, in the DFT code (72 atoms): 232 s on 16 vCPUs (AMD EPYC).", "RPBE states of a free atom in the DFT code (1 atoms): 70 s on 8 vCPUs (AMD EPYC).", "RPBE points that settle a minimum, and its search for lower states, in the DFT code (73 atoms): 70 s on one H100.", "RPBE points that settle a saddle, and its search for lower states, in the DFT code (73 atoms): 64 s on one H100."]}